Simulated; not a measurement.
{"formula": "Sc4AgAl3", "space_group": "Pmmm", "property": "Bader charges", "method": {"name": "r²SCAN, with Bader's analysis of the density", "program": "our DFT code", "known_error": "In our tests on over 100 crystals, our DFT code's and VASP's mean charges of an element differed by 0.01 e in the median, and by about 0.3 e at most, in perchlorates, where our DFT code's match a calculation with all the electrons."}, "notes": ["Sites are numbered by element in the order of the structure's list, and are given only where an element's atoms differ by 0.05 e or more.", "A Bader charge is not an oxidation state: in a salt it's usually smaller, and in an alloy it also counts how the atoms share the space.", "Our own script averages the atoms' charges, and gives any maximum of the density on a bond between two like atoms of a non-metal or metalloid to those atoms.", "Electrons between the atoms, as in an electride, count as an atom's unless the density has a maximum there."], "values": {"mean_charges_e": {"Sc": 1.37, "Ag": -1.52, "Al": -1.32}, "charges_of_unlike_sites_e": {"Sc1": 1.44, "Sc2": 1.3, "Sc3": 1.36}, "mean_basin_volumes_Å3": {"Sc": 12.5, "Ag": 26.9, "Al": 26.4}}, "structure": {"cell": {"a": 3.405, "b": 4.783, "c": 9.588}, "sites": [["Sc", "1a", 0, 0, 0], ["Sc", "1c", 0, 0, 0.5], ["Sc", "2r", 0, 0.5, 0.2508], ["Ag", "1f", 0.5, 0.5, 0], ["Al", "1h", 0.5, 0.5, 0.5], ["Al", "2s", 0.5, 0, 0.2508]], "relaxed_in": "r²SCAN", "starting_structure": "a calculated one from the Alexandria database"}, "ground_state": {"method": "r²SCAN", "program": "our DFT code", "energy_above_hull_meV_per_atom": 10, "magnetic_order": "none"}, "run_times": {"this_property": ["Our DFT code, r²SCAN single point with Bader charges (8 atoms, 576 k-points): 28 s on 4 vCPUs (AMD EPYC)."]}}